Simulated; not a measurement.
{"formula": "YIn(PO4)2", "space_group": "I-4m2", "property": "relaxed structure and formation energy", "method": {"name": "r²SCAN", "program": "dft", "known_error": "On oxides and halides in our tests, it missed measured formation enthalpies by 0.07 eV per atom and volumes by 1% on average. Its competing phases and elements may have used any of our builds. Put on one zero, their energies agreed within 0.13 meV per atom in nine of ten, but about one magnetic run in fifty ended in another state."}, "notes": ["A learned potential took the relaxation's first steps, and DFT finished it. No distortion of lower symmetry was looked for, except any that an order of spins or orbitals brings, so the crystal may be unstable against one.", "The hull is built from a list of measured and predicted phases of these elements, in the same method. Most of those were relaxed by a learned potential and then loosely by DFT, which in a few left the potential's cell as it was.", "In our tests the cohesive energies of 22 transition metals missed by 0.4 eV per atom on average, and a compound carries its elements' errors in proportion.", "A label such as P1 counts that element's sites, in the structure's order.", "Our list of phases has no other structure of this formula, so none was compared.", "The gap in r²SCAN is typically 20 to 30% too narrow, by our tests."], "structure": {"cell": {"a": 6.817, "c": 5.949}, "sites": [["Y", "2a", 0, 0, 0], ["In", "2c", 0, 0.5, 0.25], ["P", "2b", 0, 0, 0.5], ["P", "2d", 0, 0.5, 0.75], ["O", "8i", 0.1774, 0, 0.6614], ["O", "8i", 0.3258, 0, 0.085]], "relaxed_in": "r²SCAN", "before_relaxation": {"source": "a calculated one, made by putting other elements into a structure from the Materials Project or the Crystallography Open Database and relaxing it with the learned potential PET-OMat", "space_group": "I-4m2", "cell": {"a": 6.907, "c": 5.985}, "sites": [["Y", "2a", 0, 0, 0], ["In", "2c", 0, 0.5, 0.25], ["P", "2b", 0, 0, 0.5], ["P", "2d", 0, 0.5, 0.75], ["O", "8i", 0.1757, 0, 0.6632], ["O", "8i", 0.326, 0, 0.0848]]}}, "values": {"formation_energy_eV_per_atom": -2.748, "energy_above_hull_meV_per_atom": 28, "cohesive_energy_eV_per_atom": 5.75, "band_gap_eV": 4.14, "gap_is_direct": true, "least_direct_gap_eV": 4.14, "density_g_per_cm3": 4.73, "volume_Å3_per_atom": 11.52, "magnetic_order": "none", "dimensions_of_bonding": 3, "is_polar": false, "nearest_neighbours_Å": {"P–O": 1.54, "In–O": 2.26, "Y–O": 2.28}, "neighbours": {"Y": "8 O (4 at 2.28 and 4 at 2.35 Å) [distorted YO₈ triangular dodecahedron]", "In": "8 O (4 at 2.26 and 4 at 2.32 Å) [distorted InO₈ triangular dodecahedron]", "P1": "4 O at 1.54 Å", "P2": "4 O at 1.54 Å", "O1": "1 P at 1.54 Å, 1 In at 2.26 Å and 1 Y at 2.35 Å", "O2": "1 P at 1.54 Å, 1 Y at 2.28 Å and 1 In at 2.32 Å"}, "shortest_distances_of_other_pairs_Å": {"Y–In": 3.72}, "lowest_mixture_of_other_formulas": [{"formula": "InPO4", "space_group": "Cmcm", "share_of_atoms": 0.5, "formation_energy_eV_per_atom": -2.253, "structure_is_from": "the Materials Project"}, {"formula": "YPO4", "space_group": "I4_1/amd", "share_of_atoms": 0.5, "formation_energy_eV_per_atom": -3.301, "structure_is_from": "the Materials Project"}], "energy_above_that_mixture_meV_per_atom": 28}, "notes_on_the_results": {"notes": ["Through its 8 O, Y shares edges with 4 In and 2 P, and corners with 4 P. Through its 8 O, In shares edges with 4 Y and 2 P, and corners with 4 P. Through its 4 O, P1 shares edges with 2 Y, and corners with 4 In. Through its 4 O, P2 shares edges with 2 In, and corners with 4 Y.", "The formation energy is relative to hcp Y (ferromagnetic in r²SCAN, unlike the real metal; the moments lower that metal by about 40 meV per Y atom), tetragonal In, black P (measured enthalpies usually start from red P or else from white P, which lies higher) and O₂ molecules.", "No moments survive from a start with parallel spins.", "The band gap is direct, at Γ."]}, "run_times": {"relaxation_and_ground_state": ["The learned potential PET-MAD, first guess at the structure, which DFT may not use (12 atoms): 13 s on 4 vCPUs (AMD EPYC).", "r²SCAN single point, 2 runs (12 atoms): 9 s (4×4×4 k-mesh, spin-polarised) and 11 s (256 k-points) on 4 vCPUs (AMD EPYC).", "r²SCAN relaxation (12 atoms, 4×4×4 k-mesh, 5 steps): 9 s on 4 vCPUs (AMD EPYC).", "r²SCAN single point with band energies, 2 runs (12 atoms, 4×4×4 k-mesh): 7 s (bands at 3 k-points) and 17 s (bands at 50 k-points) on 4 vCPUs (AMD EPYC).", "Together these used 4.4 vCPU-minutes."]}}